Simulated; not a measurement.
{"formula": "HfMnAl", "space_group": "Imma", "property": "Bader charges", "method": {"name": "r²SCAN, with Bader's analysis of the density", "program": "our DFT code", "known_error": "In our tests on over 100 crystals, our DFT code's and VASP's mean charges of an element differed by 0.01 e in the median, and by about 0.3 e at most, in perchlorates, where our DFT code's match a calculation with all the electrons."}, "notes": ["A Bader charge is not an oxidation state: in a salt it's usually smaller, and in an alloy it also counts how the atoms share the space.", "Our own script averages the atoms' charges, and gives any maximum of the density on a bond between two like atoms of a non-metal or metalloid to those atoms.", "Electrons between the atoms, as in an electride, count as an atom's unless the density has a maximum there.", "The values leave out spin–orbit coupling.", "The remaining notes are on the crystal's structure and ground state.", "r²SCAN can give a metal moments that are too large, or that the real one lacks, and can choose the wrong order.", "r²SCAN's large moments on Mn made several metals' volumes over 5% too large in our tests."], "caution": "The crystal's structure or ground state is in some doubt; see the notes after the results.", "structure": {"cell": {"a": 5.163, "b": 5.265, "c": 7.364}, "sites": [["Hf", "4e", 0, 0.25, 0.6207], ["Mn", "4c", 0.25, 0.25, 0.25], ["Al", "4a", 0, 0, 0]], "relaxed_in": "r²SCAN", "starting_structure": "a calculated one from the Alexandria database"}, "values": {"mean_charges_e": {"Hf": 1.05, "Mn": -0.93, "Al": -0.11}, "mean_basin_volumes_Å3": {"Hf": 16.8, "Mn": 18.0, "Al": 15.2}}, "ground_state": {"method": "r²SCAN", "program": "our DFT code", "energy_above_hull_meV_per_atom": 1, "magnetic_order": "antiferromagnetic"}, "notes_on_the_results": {"notes": ["The remaining notes are on the crystal's structure and ground state.", "In its magnetic order, a distortion strains the crystal by up to 0.5% and shifts atoms by up to 0.02 Å, which is averaged out in the structure that is given."]}, "run_times": {"this_property": ["Our DFT code, r²SCAN single point with Bader charges (12 atoms, 500 k-points, spin-polarised): 38 s on 16 vCPUs (AMD EPYC)."]}}